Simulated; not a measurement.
{"formula": "U3Cu4Ge4", "space_group": "Immm", "property": "plasma frequency and Fermi velocity", "method": {"name": "r²SCAN", "program": "The DFT code and BoltzTraP2 26.3.1", "known_error": "In our tests on 28 metals, its plasma frequencies missed the measured ones by 13% in the median and were mostly too high, most of all in the magnets Fe and FeSn, at 1.7 and 2.6 times the measured."}, "notes": ["BoltzTraP2 interpolated the bands from 3334 irreducible k-points. The sums over the Fermi surface are at 300 K, without spin–orbit coupling, averaged over magnetic domains. The plasma frequency is Drude's, unscreened. All electrons are taken to have one mean free path λ, which isn't calculated. Correlations that make electrons heavier are left out.", "In reality an actinide's 5f bands are much changed by spin–orbit coupling and by correlation, which are left out, so these figures are only a rough guide wherever those bands reach the Fermi level.", "These are the figures of the magnetic order that is given, and can change much with that order.", "The remaining notes are on the crystal's structure and ground state.", "A partly filled 5f shell has several states in r²SCAN, and a calculation can end in one that is up to 0.1 eV per atom above the lowest, with another gap and another ranking of the magnetic orders. In our tests, r²SCAN's volumes for metals with moments on uranium ran from 4% too small to 7% too large.", "DFT can miss strong correlation in the 5f bands of uranium, so the real states at the Fermi level may be quite different.", "r²SCAN can give a metal moments that are too large, or that the real one lacks, and can choose the wrong order."], "caution": "The crystal's structure or ground state is in some doubt; see the notes after the results.", "structure": {"cell": {"a": 4.366, "b": 6.525, "c": 13.967}, "sites": [["U", "2a", 0, 0, 0], ["U", "4j", 0.5, 0, 0.3708], ["Cu", "8l", 0, 0.3113, 0.3313], ["Ge", "4h", 0, 0.1935, 0.5], ["Ge", "4i", 0, 0, 0.2149]], "relaxed_in": "r²SCAN", "starting_structure": "a calculated one from the Materials Project"}, "values": {"plasma_frequency_eV": 1.41, "rms_fermi_velocity_1e5_m_per_s": 1.77, "resistivity_times_mean_free_path_1e-16_ohm_m2": 50.1, "lowest_plasma_frequency_eV": 1.15, "highest_plasma_frequency_eV": 1.66, "resistivity_times_mean_free_path_along_best_axis_1e-16_ohm_m2": 35.9, "resistivity_times_mean_free_path_along_worst_axis_1e-16_ohm_m2": 71.0}, "ground_state": {"method": "r²SCAN", "program": "dft", "energy_above_hull_meV_per_atom": 0, "magnetic_order": "antiferromagnetic"}, "notes_on_the_results": {"notes": ["The plasma frequency is 1.66 eV along c, 1.35 along a and 1.15 along b, with a root mean square of 1.41. On their own k-mesh, these sums have 0.44 states per eV and atom at the Fermi level.", "The resistivity times λ is 35.9 × 10⁻¹⁶ Ω m² along c, 55.7 along a and 71.0 along b, with a harmonic mean of 50.1.", "The remaining notes are on the crystal's structure and ground state.", "The ground state's moments on uranium are the spins alone, without the orbital moments that spin–orbit coupling brings. The real moments on uranium, and their order, may be quite different, and in many such metals they vanish.", "In its magnetic order, a distortion strains the crystal by up to 0.3%, which is averaged out in the structure that is given."]}, "run_times": {"this_property": ["r²SCAN single point with band energies, 27 runs (22 atoms, 240 k-points, spin-polarised): from 4.7 min (bands at 160 k-points) to 18 min (bands at 303 k-points) on 16 vCPUs (AMD EPYC), summing to 4.4 h.", "BoltzTraP2, band interpolation and Boltzmann transport, 4 runs (22 atoms): from 5 s (18 bands, 72 irreducible k-points) to 10 s (20 bands, 1,098 irreducible k-points) on 4 vCPUs (AMD EPYC), summing to 25 s.", "BoltzTraP2, band interpolation and Boltzmann transport (22 atoms, 20 bands, 3,334 irreducible k-points): 43 s on 32 vCPUs (AMD EPYC).", "Together these used 71 vCPU-hours."]}}